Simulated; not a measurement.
{"formula": "Zr2Al", "space_group": "P6_3/mmc", "property": "relaxed structure and formation energy", "method": {"name": "r²SCAN", "program": "dft", "known_error": "On alloys and other crystals with few anions or none in our tests, it missed measured formation enthalpies by 0.05 eV per atom and volumes by 1.5% on average."}, "notes": ["A learned potential took the relaxation's first steps, and DFT finished it. No distortion of lower symmetry was looked for, except any that an order of spins or orbitals brings, so the crystal may be unstable against one.", "The hull is built from a list of measured and predicted phases of these elements, in the same method. Most of those were relaxed by a learned potential and then loosely by DFT, which in a few left the potential's cell as it was.", "In our tests the cohesive energies of 22 transition metals missed by 0.4 eV per atom on average, and a compound carries its elements' errors in proportion.", "The states at the Fermi level are averaged over about 0.1 eV.", "A label such as Zr1 counts that element's sites, in the structure's order.", "The formation energy is relative to ω-Zr (lower in r²SCAN than its usual form) and fcc Al."], "caution": "Some of these results are doubtful; see the notes after them.", "structure": {"cell": {"a": 4.899, "c": 5.937}, "sites": [["Zr", "2a", 0, 0, 0], ["Zr", "2c", "1/3", "2/3", 0.25], ["Al", "2d", "1/3", "2/3", 0.75]], "relaxed_in": "r²SCAN", "before_relaxation": {"source": "a calculated one from the Materials Project", "space_group": "P6_3/mmc", "cell": {"a": 4.9, "c": 5.936}, "sites": [["Zr", "2a", 0, 0, 0], ["Zr", "2c", "1/3", "2/3", 0.25], ["Al", "2d", "1/3", "2/3", 0.75]]}}, "values": {"formation_energy_eV_per_atom": -0.393, "energy_above_hull_meV_per_atom": 11, "cohesive_energy_eV_per_atom": 5.38, "band_gap_eV": 0.0, "states_at_fermi_level_per_eV_per_atom": 0.84, "unenhanced_sommerfeld_coefficient_mJ_per_K2_per_mol_of_atoms": 1.99, "density_g_per_cm3": 5.64, "volume_Å3_per_atom": 20.57, "magnetic_order": "none", "dimensions_of_bonding": 3, "is_polar": false, "nearest_neighbours_Å": {"Zr–Al": 2.83, "Zr–Zr": 2.97}, "neighbours": {"Zr1": "8 Zr (2 at 2.97 and 6 at 3.19 Å) and 6 Al at 3.19 Å", "Zr2": "5 Al (3 at 2.83 and 2 at 2.97 Å) and 6 Zr at 3.19 Å", "Al": "11 Zr (3 at 2.83, 2 at 2.97 and 6 at 3.19 Å)"}, "lowest_mixture_of_other_formulas": [{"formula": "Zr3Al", "space_group": "Pm-3m", "share_of_atoms": 0.533, "formation_energy_eV_per_atom": -0.309, "structure_is_from": "the Materials Project"}, {"formula": "Zr4Al3", "space_group": "P6/mmm", "share_of_atoms": 0.467, "formation_energy_eV_per_atom": -0.512, "structure_is_from": "the Materials Project"}], "energy_above_that_mixture_meV_per_atom": 11}, "measured": ["Measured on Zr2Al (phase not stated): band gap 0 eV (metallic, no gap).", "Measured on Zr2Al (phase not stated): density 5.654 g/cm³ (X-ray density)."], "notes_on_the_results": {"notes": ["Learned potentials relaxed some other structures of this formula and put them higher, and DFT didn't calculate them, so one may still be lower. The nearest is in space group I4/mcm, and is estimated to lie about 30 meV per atom higher.", "The relaxed crystal is itself among the listed phases, one from the Materials Project, and the Materials Project or the COD lists a sample in its space group.", "No lower state came from starting with parallel or opposed spins."]}, "run_times": {"relaxation_and_ground_state": ["r²SCAN single point, 12 runs: from 2 s (6 atoms, 294 k-points, light settings) to 19 s (6 atoms, 294 k-points, spin-polarised, light settings) on 4 vCPUs (AMD EPYC), summing to 1.7 min.", "r²SCAN single point, 5 runs (12 atoms, 192 k-points, spin-polarised, light settings): 10 to 25 s each on 16 vCPUs, summing to 67 s.", "r²SCAN relaxation (6 atoms, 448 k-points, 5 steps): 10 s on 4 vCPUs (AMD EPYC).", "r²SCAN single point with band energies (6 atoms, 448 k-points, bands at 162 k-points): 6 s on 4 vCPUs (AMD EPYC).", "Together these used 26 vCPU-minutes."]}}